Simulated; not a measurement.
{"formula": "La4Ni3O10", "space_group": "I4/mmm", "property": "barrier to an atom's migration", "of": {"atom": "O", "mechanism": "interstitial", "path": "the easiest"}, "method": {"name": "a search for hops in the learned potential PET-OMat, which gave no path to be calculated in r²SCAN+U (U = 2.4 eV on Ni)", "program": "UPET 0.3.1 and ASE 3.30", "known_error": "For self-interstitials in our tests, plain r²SCAN was within 0.06 eV of the measured barrier in four pure metals, and 0.8 eV above it in platinum."}, "notes": ["Within one search, any second potential only recalculates the energies, with no atom moved, and its figures aren't given here.", "The remaining notes are on the crystal's structure and ground state.", "A measured crystal that otherwise matches it is reported with a distortion to a lower symmetry, which the calculated one lacks.", "A real form can lie above another if it is made at high pressure or temperature. DFT can also misrank two forms, as r²SCAN puts rutile above anatase, and hcp Co above bcc.", "r²SCAN+U can choose the wrong magnetic order, or give one to a crystal that really has none."], "caution": "Some of these results are doubtful; see the notes after them.", "values": {"barrier_eV": null}, "structure": {"cell": {"a": 3.846, "c": 27.94}, "sites": [["La", "4e", 0, 0, 0.3017], ["La", "4e", 0, 0, 0.433], ["Ni", "2a", 0, 0, 0], ["Ni", "4e", 0, 0, 0.1397], ["O", "4c", 0, 0.5, 0], ["O", "4e", 0, 0, 0.0682], ["O", "4e", 0, 0, 0.2165], ["O", "8g", 0, 0.5, 0.1392]], "relaxed_in": "r²SCAN+U (U = 2.4 eV on Ni)", "starting_structure": "a calculated one from the Materials Project"}, "ground_state": {"method": "r²SCAN+U", "program": "dft", "energy_above_hull_meV_per_atom": 12, "magnetic_order": "ferromagnetic", "kind_of_order_is_decided_in_this_method": false}, "notes_on_the_results": {"notes": ["No barrier is given, since the perfect crystal is unstable in the learned potential PET-OMat: relaxed from small random shifts, its atoms end up to 0.4 Å from their sites, and its energy falls by 9 meV per atom, which is too far for the search to follow hops between those sites. That rests on structures that the potential relaxed and DFT didn't.", "The remaining notes are on the crystal's structure and ground state.", "The crystal lies 12 meV per atom above another structure of this formula, a measured one (COD 1521522) in space group Cmce.", "The magnetic order is undecided, since the lowest states are too close to rank with confidence.", "The Ni ions lie on a symmetry axis and, by a rough count from the net moment, may have their d level partly filled, and no run started from a Jahn–Teller distortion that alternates from ion to ion. So r²SCAN+U could have missed a gap that needs such a distortion, or an order of the orbitals or charges.", "The crystal comes out as a metal with its U, which suits insulators: a U favours moments, and an order of charges or orbitals that would open a gap can be missed."]}, "run_times": {"this_property": ["The learned potential PET-OMat, relaxations and nudged elastic bands for an interstitial's hops, unfinished (69 atoms): 35 s on 16 vCPUs (AMD EPYC)."]}}